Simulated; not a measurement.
{"formula": "KCaBe2(BO3)2F", "space_group": "P-31c", "property": "effective masses", "method": {"name": "r²SCAN without spin–orbit coupling or phonons, as the bare bands' conductivity masses, averaged over each edge's carriers at 300 K", "program": "The DFT code and BoltzTraP2 26.3.1", "known_error": "We have no test on bands as narrow as its holes', whose masses depend strongly on the functional, and whose real carriers often hop as small polarons, while in our tests the electrons' masses of 12 semiconductors were 8% off HSE06's."}, "notes": ["A carrier's mass is the harmonic mean over directions.", "The distance to the next band is the least at one k-point, among the states within 0.1 eV of the edge.", "Values are capped at 50 mₑ. A heavier mass is only rough, and the interpolation's noise can make it far too light.", "The remaining notes are on the crystal's structure and ground state.", "The gap in r²SCAN is typically 20 to 30% too narrow, by our tests."], "values": {"electron_mass_mₑ": 0.59, "electron_masses_by_direction_mₑ": {"in the ab plane": 0.69, "along c": 0.45}, "electron_density_of_states_mass_mₑ": 0.59, "effective_density_of_conduction_states_at_300_K_per_cm3": 1.1e+19, "conduction_bottom_at": "Γ", "distance_to_the_next_conduction_band_eV": 0.71, "hole_mass_mₑ": 3.6, "hole_masses_by_direction_mₑ": {"in the ab plane": 2.4, "along c": "over 50"}, "hole_density_of_states_mass_mₑ": 11, "effective_density_of_valence_states_at_300_K_per_cm3": 9.7e+20, "valence_top_at": "M", "distance_to_the_next_valence_band_eV": 0.0}, "structure": {"cell": {"a": 4.709, "c": 14.563}, "sites": [["K", "2a", 0, 0, 0.25], ["Ca", "2b", 0, 0, 0], ["Be", "4f", "1/3", "2/3", 0.1332], ["B", "4f", "1/3", "2/3", 0.6055], ["O", "12i", 0.0223, 0.3984, 0.6044], ["F", "2c", "1/3", "2/3", 0.25]], "relaxed_in": "r²SCAN", "starting_structure": "a measured one from the Crystallography Open Database"}, "ground_state": {"method": "r²SCAN", "program": "dft", "energy_above_hull_meV_per_atom": 0, "magnetic_order": "none"}, "notes_on_the_results": {"notes": ["Holes, whose edge lies at M: 2.40 mₑ in the ab plane and 560 along c, with a harmonic mean of 3.60. Their density-of-states mass, with all bands and valleys, is 11.4 mₑ. Two bands meet at the edge."]}, "run_times": {"this_property": ["r²SCAN single point with band energies, 6 runs (26 atoms, 48 k-points): from 7 s (bands at 25 k-points) to 35 s (bands at 320 k-points) on 16 vCPUs (AMD EPYC), summing to 2.0 min.", "r²SCAN single point with band energies (26 atoms, 48 k-points, bands at 1 k-point): 10 s on 4 vCPUs (AMD EPYC).", "BoltzTraP2, band interpolation and Boltzmann transport (26 atoms, 8 bands, 434 irreducible k-points): 16 s on 4 vCPUs (AMD EPYC).", "Together these used 34 vCPU-minutes."]}}